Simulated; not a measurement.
{"formula": "Mo5Cr3", "space_group": "Cmmm", "property": "orbital make-up of the electronic states", "method": {"name": "r²SCAN, with Löwdin's projections of the states", "program": "our DFT code", "known_error": "In our tests on 61 crystals, our DFT code and VASP agreed within 0.05 eV on a centre and 1 point on a share nine times in ten, but another choice of orbitals often changes a share by 10 to 60% of itself, and typically moves a centre by 0.1 eV, or by 0.3 for an early metal's d and 0.7 for a metal's p."}, "notes": ["Our DFT code projects the states on free atoms' orbitals, made orthogonal by Löwdin's method, and our own script averages over energy, so counts and shares are approximate.", "A shell's centre is the mean energy of the middle 80% of its filled states, over all its element's atoms, and its marks are the means around their 10% and 90% points. Its count includes its share of the bonds, so a formally empty shell has one too.", "Energies are from the Fermi level, and states are counted down to −17 eV. A shell may have gaps between its marks, so its centre is a mean and needn't be a level. Weight in a distant band can pull a mark far out, and the centre too.", "Densities of states are of both spins, and are converged to about 5%, except beside narrow peaks and in dips. Those at the Fermi level are averaged over about 0.1 eV, so beside a steep edge they take in its tail.", "The rest of the states lies in shells that aren't named, such as most elements' outer s, or in no orbital, as between the atoms. Most metals' empty p shells aren't projected on, so their neighbours' counts and shares take in part of that weight.", "The remaining notes are on the crystal's structure and ground state.", "r²SCAN puts the magnetic metals Cr, Fe and Co too low in energy beside many of their compounds, so one that has been made can seem unstable, most of all where that element is among its competing phases.", "r²SCAN can give a metal moments that are too large, or that the real one lacks, and can choose the wrong order."], "structure": {"cell": {"a": 6.113, "b": 8.643, "c": 4.314}, "sites": [["Mo", "2a", 0, 0, 0], ["Mo", "4e", 0.25, 0.25, 0], ["Mo", "4h", 0.2545, 0, 0.5], ["Cr", "2b", 0.5, 0, 0], ["Cr", "4j", 0, 0.253, 0.5]], "relaxed_in": "r²SCAN", "starting_structure": "a calculated one from the Alexandria database"}, "values": {"filled_shells": {"Mo 4d": {"electrons_per_atom": 5.2, "centre_eV": -2.97, "lower_mark_eV": -4.7, "upper_mark_eV": -1.1}, "Cr 3d": {"electrons_per_atom": 5.1, "centre_eV": -2.28, "lower_mark_eV": -4.1, "upper_mark_eV": -0.8}}, "states_at_the_fermi_level_per_eV_per_atom": 0.53, "mean_states_per_eV_per_atom_in_ranges_from_the_fermi_level": {"−1.5 to 0 eV": 0.78, "−0.3 to 0 eV": 0.47, "0 to 0.3 eV": 0.56, "0 to 1.5 eV": 1.26}, "shares_at_the_fermi_level_percent": {"Mo 4d": 55, "Cr 3d": 33, "the rest": 12}, "states_at_the_fermi_level_per_eV_per_atom_of_its_element": {"Mo 4d": 0.46, "Cr 3d": 0.46}}, "ground_state": {"method": "r²SCAN", "program": "our DFT code", "energy_above_hull_meV_per_atom": 157, "magnetic_order": "ferrimagnetic"}, "notes_on_the_results": {"notes": ["Within 1.5 eV of the Fermi level the density of states, per eV and atom and averaged over about 0.1 eV, is highest (1.88) at +1.15 eV. Within 1.5 eV of the Fermi level it is lowest (0.38) at −0.35 eV."]}, "run_times": {"this_property": ["Our DFT code, r²SCAN single point with density of states (8 atoms, 392 k-points, 2,535-point k-mesh for the density of states, spin-polarised): 45 s on 16 vCPUs (AMD EPYC)."]}}